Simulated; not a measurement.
{"formula": "Ca2CuIn6Sn2", "space_group": "P4/mmm", "property": "relaxed structure and formation energy", "method": {"name": "r²SCAN", "program": "dft", "known_error": "On alloys and other crystals with few anions or none in our tests, it missed measured formation enthalpies by 0.05 eV per atom and volumes by 1.5% on average. Its competing phases and elements may have used any of our builds. Put on one zero, their energies agreed within 0.13 meV per atom in nine of ten, but about one magnetic run in fifty ended in another state."}, "notes": ["A learned potential took the relaxation's first steps, and DFT finished it. No distortion of lower symmetry was looked for, except any that an order of spins or orbitals brings, so the crystal may be unstable against one.", "The values with spin–orbit coupling rest on a further run, with no atom moved. All the others leave it out.", "The hull is built from a list of measured and predicted phases of these elements, in the same method. Most of those were relaxed by a learned potential and then loosely by DFT, which in a few left the potential's cell as it was.", "In our tests the cohesive energies of 22 transition metals missed by 0.4 eV per atom on average, and a compound carries its elements' errors in proportion.", "The states at the Fermi level are averaged over about 0.1 eV.", "A label such as In1 counts that element's sites, in the structure's order.", "The formation energy is relative to fcc Ca, fcc Cu, tetragonal In and grey Sn.", "Our list of phases has no other structure of this formula, so none was compared.", "r²SCAN puts grey tin, the reference for Sn, about 0.1 eV per atom too far below white tin, the metal (against the real difference in Mehl et al., arXiv:2010.07168). So a metal's formation energy can be about 0.1 eV too high for each Sn atom, as our fit to measured intermetallics also finds, with a wide scatter. That changes its energy above the hull only where elemental Sn is a competing phase."], "values": {"formation_energy_eV_per_atom": -0.309, "energy_above_hull_meV_per_atom": 37, "cohesive_energy_eV_per_atom": 2.94, "band_gap_eV": 0.0, "states_at_fermi_level_per_eV_per_atom": 0.47, "unenhanced_sommerfeld_coefficient_mJ_per_K2_per_mol_of_atoms": 1.1, "density_g_per_cm3": 6.54, "volume_Å3_per_atom": 24.69, "magnetic_order": "none", "formation_energy_with_spin_orbit_eV_per_atom": -0.31, "band_gap_with_spin_orbit_eV": 0.0, "states_at_fermi_level_with_spin_orbit_per_eV_per_atom": 0.47, "dimensions_of_bonding": 3, "is_polar": false, "nearest_neighbours_Å": {"Cu–In": 2.76, "In–In": 3.02, "Ca–Sn": 3.27}, "neighbours": {"Ca": "4 Sn at 3.27 Å and 8 In (4 at 3.32 and 4 at 3.36 Å) [cuboctahedron]", "Cu": "8 In at 2.76 Å [cube]", "In1": "4 In at 3.27 Å, 4 Ca at 3.36 Å and 4 Sn at 3.39 Å [cuboctahedron]", "In2": "2 Cu at 2.76 Å, 5 In (1 at 3.02 and 4 at 3.27 Å), 2 Sn at 3.29 Å and 2 Ca at 3.32 Å", "Sn": "4 Ca at 3.27 Å and 8 In (4 at 3.29 and 4 at 3.39 Å) [cuboctahedron]"}, "shortest_distances_of_other_pairs_Å": {"Ca–Cu": 3.89}, "lowest_mixture_of_other_formulas": [{"formula": "CaIn2", "space_group": "P6_3/mmc", "share_of_atoms": 0.545, "formation_energy_eV_per_atom": -0.594, "structure_is_from": "the Materials Project"}, {"formula": "CuIn2", "space_group": "Fm-3m", "share_of_atoms": 0.273, "formation_energy_eV_per_atom": -0.078, "structure_is_by_analogy": true}, {"formula": "Sn", "share_of_atoms": 0.182}], "energy_above_that_mixture_meV_per_atom": 37}, "structure": {"cell": {"a": 4.629, "c": 12.671}, "sites": [["Ca", "2g", 0, 0, 0.3073], ["Cu", "1a", 0, 0, 0], ["In", "2e", 0, 0.5, 0.5], ["In", "4i", 0, 0.5, 0.1191], ["Sn", "2h", 0.5, 0.5, 0.304]], "relaxed_in": "r²SCAN", "before_relaxation": {"source": "a calculated one, made by putting other elements into a structure from the Materials Project or the Crystallography Open Database and relaxing it with the learned potential PET-OMat", "space_group": "P4/mmm", "cell": {"a": 4.723, "c": 12.583}, "sites": [["Ca", "2g", 0, 0, 0.3069], ["Cu", "1a", 0, 0, 0], ["In", "2e", 0, 0.5, 0.5], ["In", "4i", 0, 0.5, 0.1216], ["Sn", "2h", 0.5, 0.5, 0.3053]]}}, "notes_on_the_results": {"notes": ["No lower state came from starting with parallel or opposed spins."]}, "run_times": {"relaxation_and_ground_state": ["The learned potential PET-MAD, first guess at the structure, which DFT may not use (11 atoms): 15 s on 4 vCPUs (AMD EPYC).", "r²SCAN single point, 6 runs (11 atoms): from 10 s (128 k-points, light settings) to 26 s (128 k-points, spin-polarised, light settings) on 4 vCPUs (AMD EPYC), summing to 1.8 min.", "r²SCAN single point, 3 runs (22 atoms, 64 k-points, spin-polarised, light settings): 18 to 29 s each on 16 vCPUs (AMD EPYC), summing to 65 s.", "r²SCAN relaxation, 2 runs (11 atoms, 5 steps): 9 s (128 k-points) and 21 s (324 k-points) on 16 vCPUs.", "r²SCAN single point with band energies (11 atoms, 243 k-points, bands at 103 k-points): 15 s on 16 vCPUs (AMD EPYC).", "r²SCAN single point with density of states (11 atoms, 147 k-points, 1,176-point k-mesh for the density of states): 13 s on 16 vCPUs (AMD EPYC).", "r²SCAN+SOC single point with density of states (11 atoms, 147 k-points, 1,176-point k-mesh for the density of states): 42 s on 16 vCPUs (AMD EPYC).", "Together these used 52 vCPU-minutes."]}}